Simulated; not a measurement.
{"formula": "Ca2Ir4GaSi3", "space_group": "P-4m2", "property": "Mössbauer parameters", "of": {"nucleus": "193Ir"}, "method": {"name": "r²SCAN", "program": "dft", "known_error": "These runs use's own PAW data, which differ from the ground state's."}, "notes": ["Spin–orbit coupling is left out, which can move the gradients at and beside Ir. In our tests it moved some heavy elements' by next to nothing, and Bi's in Bi₂Se₃ by over half."], "structure": {"cell": {"a": 4.126, "c": 9.973}, "sites": [["Ca", "2g", 0, 0.5, 0.249], ["Ir", "1a", 0, 0, 0], ["Ir", "1b", 0.5, 0.5, 0], ["Ir", "2g", 0, 0.5, 0.6354], ["Ga", "1c", 0.5, 0.5, 0.5], ["Si", "1d", 0, 0, 0.5], ["Si", "2g", 0, 0.5, 0.8754]], "relaxed_in": "r²SCAN", "starting_structure": "a calculated one from the Alexandria database"}, "values": {"sites": {"Ir1": {"isomer_shift_mm_per_s": 0.1, "quadrupole_splitting_mm_per_s": 2.99, "Vzz_1e21_V_per_m2": 19.4, "asymmetry": 0, "Vzz_axis": "along c"}, "Ir2": {"isomer_shift_mm_per_s": 0.08, "quadrupole_splitting_mm_per_s": 3.11, "Vzz_1e21_V_per_m2": 20.1, "asymmetry": 0, "Vzz_axis": "along c"}, "Ir3": {"isomer_shift_mm_per_s": 1.4, "quadrupole_splitting_mm_per_s": -2.53, "Vzz_1e21_V_per_m2": -15.3, "asymmetry": 0.66, "Vzz_axis": "along c (towards a neighbouring Si)"}}, "mean_isomer_shift_mm_per_s": 0.75}, "ground_state": {"method": "r²SCAN", "program": "dft", "energy_above_hull_meV_per_atom": 35, "magnetic_order": "none"}, "notes_on_the_results": {"notes": ["The parameters are for atoms at rest. Velocities are for the γ ray of 73 keV. The splitting has the sign of eQVzz, for the ground level's tabulated quadrupole moment Q of +751 mb (Stone, IAEA, INDC(NDS)-0833, 2021). A site's number counts its element's sites in the structure's order.", "By Löwdin's projections in the DFT code, Ir1's d orbitals hold 8.14 electrons, and dxy + dx²−y² − (dxz + dyz)/2 − dz² is −0.27, with z along the axis of Vzz; Ir2's d orbitals hold 8.14 electrons, and dxy + dx²−y² − (dxz + dyz)/2 − dz² is −0.26, with z along the axis of Vzz; Ir3's d orbitals hold 8.22 electrons, and dxy + dx²−y² − (dxz + dyz)/2 − dz² is +0.10, with z along the axis of Vzz. These counts move charge from anions to cations, so they compare only between sites with like neighbours, and to about 0.03 electron. A positive imbalance makes Vzz more positive, but uneven p orbitals, which aren't counted, often outweigh it.", "The isomer shift is against Ir metal, from the density at the nucleus by a straight line that is fitted to the measured shifts of 7 sites. So few sites make the known error itself unsure, and five of them are complex ions, which we calculated in salts of our own choice."]}, "run_times": {"this_property": ["r²SCAN single point with electric field gradients (10 atoms, 2,352 k-points): 2.4 min on 4 vCPUs (Intel Xeon).", "r²SCAN single point with electric field gradients on a coarser k-mesh as a check (10 atoms, 1,152 k-points): 32 s on 4 vCPUs (Intel Xeon).", "r²SCAN single point (10 atoms, 576 k-points): 37 s on 4 vCPUs (AMD EPYC).", "Together these used 14 vCPU-minutes."]}}